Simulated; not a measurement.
{"formula": "Bi2OF4", "space_group": "C2/c", "property": "lattice thermal conductivity", "of": {"temperature_K": 600}, "method": {"name": "the phonons' Boltzmann equation with three-phonon, four-phonon and isotope scattering, and wave-like tunnelling between branches, on forces from r²SCAN+rVV10", "program": "The DFT code, phono3py 4.13 and FourPhonon 1.3, with our own scripts for the force constants", "known_error": "In our tests near 300 K, some in PBEsol, crystals that were too anharmonic for this method or had imaginary modes came out at 0.3 to 4 times the measured value."}, "notes": ["The crystal is taken as perfectly ordered, and any mixing of its elements on one kind of site, as in a solid solution, would usually lower the conductivity, and greatly if their masses differ widely.", "Wavevectors q are in the reciprocal axes of the conventional cell.", "The vibrations are calculated without spin–orbit coupling, which can shift them with such heavy atoms.", "The remaining notes are on the crystal's structure and ground state.", "Without spin–orbit coupling, a wide gap in r²SCAN+rVV10 of an oxide of Bi is typically within about 10% of the measured edge of absorption.", "With spin–orbit coupling a gap in r²SCAN+rVV10 is usually too narrow, so it needn't be nearer the real one than the gap without."], "caution": "Some of these results are doubtful; see the notes after them.", "structure": {"cell": {"a": 13.07, "b": 5.946, "c": 5.429, "beta": 114.9}, "sites": [["Bi", "8f", 0.1095, 0.2207, 0.138], ["O", "4e", 0, 0.9823, 0.25], ["F", "8f", 0.0775, 0.3576, 0.5182], ["F", "8f", 0.2268, -0.0071, 1.0004]], "relaxed_in": "r²SCAN+rVV10", "starting_structure": "a calculated one from the Materials Project"}, "values": {"conductivity_W_per_m_K": null}, "ground_state": {"method": "r²SCAN+rVV10", "program": "dft", "energy_above_hull_meV_per_atom": 0, "magnetic_order": "none"}, "notes_on_the_results": {"notes": ["The conductivity isn't settled, since at 600 K the calculated widths of its phonons are on average 15.2% of their frequencies, counting none as over 100%, and we trust this perturbation theory only up to 8%. The fitted force constants give no imaginary phonon.", "Much of the heat would pass by tunnelling between modes, which this method overestimates in a crystal of weakly bound layers, chains or molecules. The solution itself came to 1.12 W/(m K), as a mean over directions. That and the figures below may be far off, and count as no values. In our tests, crystals that were too anharmonic mostly came out at 0.4 to 0.9 times their measured conductivities, but CuI at 4 times. The force constants were fitted to the forces in 100 randomly displaced supercells, with Born charges found by perturbation theory with r²SCAN.", "By direction, the solution came to 1.10 W/(m K) along a, 1.05 along b and 1.26 along c, and its principal values are 1.05, 1.07 and 1.26. The lowest lies along b. The lowest isn't settled, since much of it is tunnelling between modes, which this method overestimates across weakly bound layers or chains.", "The heat capacity is 2.93 MJ/(m³ K). In displacements as large as classical thermal motion's, the cubic forces are 24% of the harmonic ones. The strongest bonds set that figure, which says little of a loosely held atom. Over all the modes, most of which carry little heat, the phonons' widths are on average 15.2% of their frequencies. Four-phonon collisions make 17% of the scattering of those that carry the heat.", "Half of the heat is carried by phonons below 39 cm⁻¹, and nine tenths below 363, in a spectrum that reaches 542. Half is carried by free paths of over 3.9 nm, in modes that hold 1.0% of the heat capacity. Half is carried by phonons that are faster than 1.8 km/s, and half by those that live longer than 2.5 ps. These medians follow whichever modes still carry the heat, so more scattering can raise them.", "By frequency, in steps of 50 cm⁻¹ from zero, the shares of the heat are 62, 11, 5, 3, 3, 3, 2, 1 and 4%, with 5% above 450. By branch, counted from the lowest at each wavevector, the first 6 carry 23, 26, 18, 1, 1 and 1%, and the other 36 together 30%.", "These are the 8 modes with the largest shares of the heat on this mesh of 486 wavevectors, each with its number of equivalent wavevectors, its frequency, speed and lifetime, and their joint share: branch 3 at q = (0, 1/9, 0), ×2, 22 cm⁻¹, 3.5 km/s, 9.0 ps, 2.7%; branch 2 at q = (1/3, 0, 0), ×2, 20 cm⁻¹, 2.1 km/s, 13 ps, 2.1%; branch 3 at q = (2/9, 0, −1/9), ×2, 24 cm⁻¹, 3.0 km/s, 7.3 ps, 2.0%; branch 1 at q = (1/3, 1/9, 0), ×4, 22 cm⁻¹, 1.9 km/s, 8.6 ps, 1.9%; branch 2 at q = (1/9, 1/9, 1/9), ×4, 23 cm⁻¹, 2.0 km/s, 7.8 ps, 1.9%; branch 2 at q = (2/9, 1/9, −1/9), ×4, 21 cm⁻¹, 2.0 km/s, 8.6 ps, 1.8%; branch 2 at q = (2/9, 0, −1/9), ×2, 15 cm⁻¹, 1.9 km/s, 15 ps, 1.8%; branch 2 at q = (1/3, 1/9, 0), ×4, 24 cm⁻¹, 2.0 km/s, 7.9 ps, 1.8%. The modes nearest Γ also stand for the longer waves that the mesh misses, so their shares, and those of the lowest frequencies, depend on the mesh. The four-phonon rates are sampled at random, so the lifetime and share of a mode that is scattered mostly that way can be far off.", "It would be 10% higher without four-phonon scattering, the same with one isotope of each element, and the same by relaxation times, which treat every collision as resisting the flow. Tunnelling between modes gives 54% of it, or 0.61 W/(m K), which is left out of the shares of the heat above. Our own correction for the longest sound waves, which phono3py's mesh samples poorly, gives 6% of the conductivity. In grains of 100 nm, whose walls scatter every phonon, it is 1.08 W/(m K), or 96% as much. That includes 0.61 W/(m K) of tunnelling, which was calculated again with the walls' scattering added to the modes' widths. Of the heat in those grains, tunnelling aside, half is carried below 42 cm⁻¹ and nine tenths below 394, and the lowest three branches carry 64%. Tunnelling isn't calculated again for the mean values without four-phonon scattering and with one isotope of each element, but is held at 0.61 W/(m K).", "By the fitted force constants, the lowest optical mode at Γ is 61 cm⁻¹, moving the atoms mostly along b, with 91% of its kinetic energy on Bi; and the lowest mode of the waves that double the cell, at the zone-boundary point q = (1, 0, 0), is 33 cm⁻¹, moving the atoms mostly along b, with 89% of its kinetic energy on Bi. Under 40 cm⁻¹ the fit can be off by tens of cm⁻¹, and can hide a weak instability. A mode can be low because its atoms are heavy, so these shares needn't show which atom is held most loosely.", "At 600 K its phonons are strongly damped. Heat then also shifts their frequencies, which is left out, and can change the value by a third or more.", "A separate calculation of its harmonic spectrum, by frozen waves, found no imaginary mode at its own wavevectors.", "The remaining notes are on the crystal's structure and ground state.", "The crystal's relaxation moved far from the starting structure."]}, "run_times": {"this_property": ["Drawing of randomly displaced supercells: 2 s on 4 vCPUs (Intel Xeon).", "r²SCAN+rVV10 single point, 87 runs: from 6 s (56 atoms, 6 k-points) to 62 s (70 atoms, 2×2×2 k-mesh) on 16 vCPUs, summing to 19 min.", "r²SCAN+rVV10 single point, 3 runs (70 atoms): from 3 s (6 k-points) to 3 s (12 k-points) on one H100 GPU, summing to 9 s.", "r²SCAN+rVV10 single point, 14 runs: from 8 s (42 atoms, 4 k-points) to 32 s (56 atoms, 3 k-points) on 4 vCPUs (Intel Xeon), summing to 5.4 min.", "r²SCAN DFPT permittivity and Born charges with their ground state (14 atoms, 48 k-points, further k-points of its own for the field's response): 39 s on 4 vCPUs (Intel Xeon Platinum 8259CL).", "phono3py and FourPhonon, phonon Boltzmann transport with three-phonon scattering and randomly sampled four-phonon processes, after a fit of force constants to given forces (14 atoms, 486 three-phonon q-points): 5.0 min on 16 vCPUs (AMD EPYC).", "Together these used 6.7 vCPU-hours and 9 s of an H100."]}}